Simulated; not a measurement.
{"formula": "TiNbB4", "space_group": "P6/mmm", "property": "relaxed structure and formation energy", "method": {"name": "r²SCAN", "program": "dft", "known_error": "On alloys and other crystals with few anions or none in our tests, it missed measured formation enthalpies by 0.05 eV per atom and volumes by 1.5% on average. Its competing phases and elements may have used one too. Put on one zero, their energies agreed within 0.13 meV per atom in nine of ten, but about one magnetic run in fifty ended in another state."}, "notes": ["A learned potential took the relaxation's first steps, and DFT finished it. No distortion of lower symmetry was looked for, except any that an order of spins or orbitals brings, so the crystal may be unstable against one.", "The hull is built from a list of measured and predicted phases of these elements, in the same method. Most of those were relaxed by a learned potential and then loosely by DFT, which in a few left the potential's cell as it was.", "In our tests the cohesive energies of 22 transition metals missed by 0.4 eV per atom on average, and a compound carries its elements' errors in proportion.", "The states at the Fermi level are averaged over about 0.1 eV.", "The formation energy is relative to ω-Ti (lower in r²SCAN than its usual form), bcc Nb and α-rhombohedral B.", "The relaxed crystal is itself among the listed phases, one from the Materials Project."], "structure": {"cell": {"a": 3.065, "c": 6.538}, "sites": [["Ti", "1a", 0, 0, 0], ["Nb", "1b", 0, 0, 0.5], ["B", "4h", "1/3", "2/3", 0.2417]], "relaxed_in": "r²SCAN", "before_relaxation": {"source": "a calculated one from the Materials Project", "space_group": "P6/mmm", "cell": {"a": 3.071, "c": 6.565}, "sites": [["Ti", "1a", 0, 0, 0], ["Nb", "1b", 0, 0, 0.5], ["B", "4h", "1/3", "2/3", 0.2408]]}}, "values": {"formation_energy_eV_per_atom": -0.951, "energy_above_hull_meV_per_atom": 0, "cohesive_energy_eV_per_atom": 6.93, "band_gap_eV": 0.0, "states_at_fermi_level_per_eV_per_atom": 0.23, "unenhanced_sommerfeld_coefficient_mJ_per_K2_per_mol_of_atoms": 0.55, "density_g_per_cm3": 5.75, "volume_Å3_per_atom": 8.86, "magnetic_order": "none", "dimensions_of_bonding": 3, "is_polar": false, "nearest_neighbours_Å": {"B–B": 1.77, "Ti–B": 2.37, "Nb–B": 2.45}, "neighbours": {"Ti": "12 B at 2.37 Å, 6 Ti at 3.06 Å and 2 Nb at 3.27 Å", "Nb": "12 B at 2.45 Å, 6 Nb at 3.06 Å and 2 Ti at 3.27 Å", "B": "3 B at 1.77 Å, 3 Ti at 2.37 Å and 3 Nb at 2.45 Å"}, "lowest_mixture_of_other_formulas": [{"formula": "Ti2NbB6", "space_group": "P6/mmm", "share_of_atoms": 0.75, "formation_energy_eV_per_atom": -1.011, "structure_is_from": "Alexandria"}, {"formula": "Nb5B12", "space_group": "R-3m", "share_of_atoms": 0.157, "formation_energy_eV_per_atom": -0.719, "structure_is_from": "our own calculations"}, {"formula": "Nb2B3", "space_group": "Cmcm", "share_of_atoms": 0.093, "formation_energy_eV_per_atom": -0.819, "structure_is_from": "the Materials Project"}], "energy_above_that_mixture_meV_per_atom": -4}, "notes_on_the_results": {"notes": ["Another structure of this formula, one built by analogy with a form of HfNbB₄, in space group Immm, is level with the crystal, and has nearly the same volume.", "No lower state came from starting with parallel or opposed spins."]}, "run_times": {"relaxation_and_ground_state": ["The learned potential PET-MAD, first guess at the structure, which DFT may not use (6 atoms): 11 s on 4 vCPUs (AMD EPYC).", "r²SCAN single point, 7 runs: from 3 s (6 atoms, 256 k-points, spin-polarised) to 11 s (6 atoms, 2,048 k-points) on 4 vCPUs, summing to 45 s.", "r²SCAN single point, 2 runs (12 atoms, 432 k-points, spin-polarised, light settings): 9 to 11 s each on 16 vCPUs.", "r²SCAN relaxation, 2 runs (6 atoms): 8 s (864 k-points, 6 steps) and 8 s (2,048 k-points, 4 steps) on 4 vCPUs.", "r²SCAN single point with band energies (6 atoms, 1,014 k-points, bands at 300 k-points): 4 s on 4 vCPUs (AMD EPYC 9R45).", "Together these used 10 vCPU-minutes."]}}